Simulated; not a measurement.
{"material": "amorphous B₈₀Si₂₀ at 2.431 g/cm³", "family": "covalent amorphous films", "design": {"base": "B", "second": "Si", "second_percent": 20, "third": null, "third_percent": 0, "fourth": null, "fourth_percent": 0, "packing": 101}, "nominal_atomic_percent": {"B": 80.0, "Si": 20.0}, "method": "One cell of this glass, which learned potentials quenched from the melt and DFT then relaxed. One cell's values scatter about the glass's. Springs hindered gas molecules from forming while it was hot, and where there is Si they also hinder any O from bonding to C or H. The density is an input. So fast a quench leaves far more dangling bonds than a real film has, and the composition may really crystallise or unmix. VASP then calculated the cells in r²SCAN+rVV10 at one k-point, without spin. A cell counts as relaxed if no force is over 0.15 eV/Å. A learned potential proposes how the ions follow a strain or a field, and directions in which it slides are pinned. That can leave one cell's modulus a fifth too high. The moduli are Voigt's averages, an upper bound. Neighbours are counted within 0.4 Å of the sum of their covalent radii but not across four-membered rings, and their means are over the atoms other than hydrogen. The mean bond length averages each kind of bond's median, and leaves out bonds to hydrogen. The formation energy is from the elements' crystals and molecules, whose runs had their own cutoff and k-meshes, with no correction. The electrons' responses are plain r²SCAN's. The spectrum is of independent electrons on a finer mesh, with the empty bands raised by HSE06's shift. The index is at 633 nm, from ε∞ in a finite field, with that spectrum's dispersion. A defect's absorption can pull a cell's index below √ε∞.", "check_against_measurements": {"summary": "Against measurements on deposited films, at their measured densities, this method's mean error, and its root-mean-square error in a change, were: Young's modulus 15% high and 31% (9 cases, and 4 with no value); index 31% high and 76% (10 cases, and 7 with no value); dielectric constant κ 4% low and 23% (13 cases, and 1 with no value). Over amorphous materials of all sorts, they were 1% high and 2% for 50 bond lengths, and 1% high and 13% for 53 coordination numbers. The index did no better than predicting no change. No formation energy or thermal conductivity was compared.", "properties": {"Young's modulus": {"bar": "missed, with an error in a change of 31%, against a bar of 22% and 143% for predicting no change", "least_change_taken_as_resolved": "37%"}, "dielectric constant κ": {"bar": "missed, with an error in a change of 23%, against a bar of 15% and 40% for predicting no change", "least_change_taken_as_resolved": "27%"}, "mean bond length": {"bar": "missed, with an error in a change of 2.7% among films, against a bar of 2% and 22% for predicting no change", "least_change_taken_as_resolved": "4%"}, "mean coordination number": {"bar": "missed, with an error in a change of 13% (15% among films), against a bar of 10% and 69% for predicting no change", "least_change_taken_as_resolved": "17%"}}, "failed": {"refractive index": "an error in a change of 76%, against a bar of 3.5% and 18% for predicting no change"}}, "atoms_in_the_cell": {"B": 80, "Si": 20}, "density_g_per_cm3": 2.431, "mean_coordination": 5.4, "mean_bond_length_angstrom": 1.875, "formation_energy_ev_per_atom": 0.287, "pressure_gpa": -0.568, "hse06_gap_between_levels_at_gamma_ev": 0.709, "failures": ["It gave no elastic constants. The learned potential, which proposes the ions' moves, kept sliding into other minima.", "It gave no response to a field. Its ε∞ was very uneven or far too large, as a level in the gap can make it, and is left out."], "structure_from_the_learned_potential": {"cubic_cell_side_angstrom": 9.914, "positions_angstrom": {"B": [[0.148, 4.074, 3.416], [1.638, 3.332, 4.195], [8.402, 4.067, 9.568], [9.711, 5.691, 6.422], [2.608, 6.272, 4.491], [8.238, 8.909, 0.695], [3.393, 2.162, 6.3], [3.742, 6.696, 7.264], [4.475, 5.454, 9.77], [7.952, 0.328, 1.878], [6.236, 6.942, 4.571], [3.105, 8.422, 6.876], [6.846, 8.774, 2.278], [7.469, 7.689, 3.55], [4.937, 6.865, 8.725], [9.03, 2.958, 4.297], [3.926, 3.85, 0.341], [1.196, 3.178, 2.452], [6.879, 5.193, 2.199], [0.401, 6.908, 7.531], [7.07, 9.085, 9.051], [4.503, 4.981, 7.022], [5.444, 6.481, 7.155], [9.616, 7.958, 0.474], [1.363, 4.182, 8.465], [3.008, 1.701, 7.951], [7.368, 8.401, 5.308], [9.262, 2.794, 2.497], [1.367, 5.366, 7.116], [9.778, 3.301, 8.873], [4.49, 4.052, 3.899], [5.746, 3.321, 4.88], [5.765, 5.27, 8.321], [5.066, 1.177, 1.6], [1.102, 0.32, 2.559], [2.786, 5.508, 6.209], [8.1, 0.6, 0.079], [5.482, 8.268, 9.527], [6.404, 0.641, 2.519], [1.302, 5.924, 8.741], [9.754, 6.743, 9.184], [3.868, 5.628, 3.607], [0.516, 2.409, 5.407], [5.361, 8.207, 1.372], [5.483, 5.573, 3.367], [8.291, 6.321, 2.572], [0.579, 1.737, 1.761], [5.157, 1.316, 9.819], [2.173, 1.892, 2.973], [6.751, 1.598, 0.984], [5.793, 7.694, 5.952], [4.465, 4.132, 8.638], [4.493, 9.59, 0.574], [0.177, 4.932, 9.75], [7.45, 4.966, 8.337], [6.851, 7.905, 0.63], [8.259, 4.826, 6.77], [5.02, 9.511, 2.365], [0.217, 9.89, 3.975], [4.283, 3.812, 5.757], [9.801, 5.688, 2.944], [8.386, 5.792, 9.579], [0.902, 0.594, 5.436], [4.115, 2.512, 9.183], [4.398, 8.682, 5.726], [2.826, 3.29, 8.456], [5.396, 9.821, 8.844], [7.518, 6.374, 0.994], [9.264, 0.98, 2.825], [1.504, 6.572, 2.817], [2.917, 4.44, 4.657], [2.157, 1.834, 5.099], [6.7, 0.986, 9.094], [5.178, 2.337, 6.189], [9.257, 1.255, 4.746], [2.048, 0.424, 4.027], [8.556, 6.383, 7.743], [8.226, 3.467, 7.899], [7.17, 5.851, 3.78], [3.083, 7.368, 5.687]], "Si": [[5.868, 1.316, 4.358], [9.897, 1.524, 9.736], [5.244, 6.245, 1.462], [1.164, 4.934, 1.59], [2.943, 6.837, 9.233], [9.211, 8.222, 4.469], [7.605, 3.416, 1.396], [4.323, 0.249, 7.173], [7.521, 4.238, 5.001], [6.94, 1.965, 7.398], [1.134, 8.828, 6.849], [3.939, 2.759, 2.235], [2.681, 8.92, 0.209], [0.524, 6.319, 4.665], [3.902, 9.556, 4.037], [7.617, 0.504, 5.651], [7.368, 7.922, 7.328], [1.189, 8.319, 1.821], [1.639, 0.384, 8.607], [0.109, 3.651, 6.86]]}}, "structure_relaxed_by_dft": {"cubic_cell_side_angstrom": 9.914, "positions_angstrom": {"B": [[0.046, 4.066, 3.241], [1.618, 3.238, 4.146], [8.405, 4.036, 9.548], [9.747, 5.694, 6.401], [2.62, 6.248, 4.444], [8.454, 8.986, 0.334], [3.293, 2.176, 6.456], [3.837, 6.804, 7.391], [4.591, 5.415, 9.849], [7.911, 0.116, 1.777], [6.004, 6.744, 4.567], [3.189, 8.358, 6.828], [6.617, 8.791, 2.615], [7.333, 7.664, 3.744], [5.096, 6.889, 8.856], [9.04, 3.128, 4.316], [4.199, 3.81, 0.48], [1.116, 3.109, 2.426], [6.87, 5.182, 2.208], [0.505, 6.869, 7.515], [7.161, 9.239, 8.916], [4.458, 5.131, 7.065], [5.509, 6.604, 7.22], [9.776, 7.995, 0.333], [1.395, 4.137, 8.37], [3.024, 1.578, 8.115], [7.42, 8.625, 5.402], [9.162, 2.651, 2.534], [1.432, 5.362, 7.09], [9.827, 3.31, 8.842], [4.489, 4.004, 3.981], [5.709, 3.459, 5.158], [5.769, 5.273, 8.284], [5.113, 1.095, 1.598], [1.11, 0.267, 2.527], [2.846, 5.353, 6.141], [8.082, 0.636, 9.881], [5.666, 8.294, 9.646], [6.446, 0.612, 2.574], [1.361, 5.883, 8.718], [9.783, 6.685, 9.185], [3.957, 5.671, 3.532], [0.455, 2.439, 5.374], [5.51, 8.129, 1.442], [5.548, 5.351, 3.48], [8.23, 6.388, 2.688], [0.524, 1.66, 1.69], [5.185, 1.318, 9.815], [2.098, 1.823, 2.809], [6.748, 1.557, 0.927], [5.839, 7.76, 5.893], [4.316, 4.196, 8.7], [4.596, 9.539, 0.607], [0.173, 4.914, 9.714], [7.441, 4.93, 8.368], [7.21, 8.06, 1.065], [8.298, 4.888, 6.799], [5.019, 9.478, 2.407], [0.185, 9.91, 3.964], [4.105, 3.892, 5.85], [9.737, 5.698, 2.893], [8.355, 5.797, 9.576], [0.839, 0.6, 5.419], [4.03, 2.53, 9.285], [4.407, 8.696, 5.628], [2.867, 3.215, 8.221], [5.442, 9.769, 8.846], [7.589, 6.378, 1.059], [9.263, 0.795, 2.69], [1.404, 6.56, 2.809], [2.865, 4.402, 4.575], [2.061, 1.831, 5.25], [6.669, 1.052, 9.006], [5.1, 2.274, 6.231], [9.166, 1.387, 4.507], [1.996, 0.485, 4.037], [8.611, 6.423, 7.755], [8.205, 3.481, 7.882], [7.172, 5.838, 3.844], [3.074, 7.405, 5.56]], "Si": [[5.391, 1.651, 4.121], [9.884, 1.514, 9.664], [5.07, 6.218, 1.667], [1.121, 4.905, 1.566], [3.044, 6.732, 9.252], [9.148, 8.291, 4.526], [7.609, 3.368, 1.377], [4.351, 0.264, 7.145], [7.531, 4.301, 5.089], [6.895, 2.043, 7.315], [1.187, 8.801, 6.824], [3.908, 2.599, 2.176], [2.8, 8.806, 0.252], [0.487, 6.4, 4.643], [3.887, 9.722, 4.029], [7.521, 0.689, 5.422], [7.425, 7.967, 7.306], [1.224, 8.301, 1.803], [1.648, 0.23, 8.693], [0.09, 3.685, 6.83]]}}, "run_times": ["melt and quenches on learned NEPs in LAMMPS, and an anneal on PET-MAD-S 1.6, 6 runs (100 atoms): 4,742 to 6,138 s each on 4 vCPUs (AMD EPYC).", "r²SCAN+rVV10 relaxation in VASP, 6 runs (100 atoms): 337 to 1,178 s each on 16 vCPUs (AMD EPYC, Intel Xeon).", "r²SCAN response to a field in VASP, 4 runs (100 atoms): 738 to 1,276 s each on 16 vCPUs (AMD EPYC, Intel Xeon).", "r²SCAN+rVV10 force constants in VASP, 3 runs (100 atoms): 513 to 812 s each on 16 vCPUs (AMD EPYC).", "r²SCAN+rVV10 elastic constants in VASP, 5 runs (100 atoms): 393 to 1,053 s each on 16 vCPUs (AMD EPYC, Intel Xeon).", "HSE06 levels in VASP, 4 runs (100 atoms): 52 to 67 s each on 16 vCPUs (AMD EPYC).", "r²SCAN optical spectrum in VASP, 4 runs (100 atoms): 163 to 267 s each on 16 vCPUs (AMD EPYC, Intel Xeon).", "r²SCAN+rVV10 force constants in VASP, with no result: 234 s on 16 vCPUs (Intel Xeon).", "r²SCAN+rVV10 elastic constants in VASP, with no result: 323 s on 16 vCPUs (Intel Xeon)."]}